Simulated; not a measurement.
{"material": "amorphous Ga₂₄Sb₁₈Se₃₃Te₂₅", "nominal_atomic_percent": {"Ga": 24.0, "Sb": 18.0, "Se": 33.0, "Te": 25.0}, "how_its_cells_were_made": "A learned potential (a NEP) cooled 6 melts of about 100 atoms (starting temperature 1200 K) at 0.7 K/ps, under 0.3 GPa, and another, PET-MAD, annealed them. VASP, in r²SCAN+rVV10 without spin, then relaxed each glass's atoms and volume at 0 K. The melts were cooled under a load, which was chosen to bring six trial glasses near their measured densities. So fast a quench leaves more disorder than a real glass has, and the composition may really crystallise or unmix.", "cells": 6, "density": {"method": "The volume that VASP's r²SCAN+rVV10 gave after the learned potential's quench.", "known_error": "It was about 4% under the measured density in 32 chalcogenide glasses and films.", "g_per_cm3": 5.2}, "thermal_conductivity": {"method": "Calculated by the harmonic theory of Allen and Feldman, in r²SCAN+rVV10 without spin, by our plane-wave PAW DFT code. That relaxed each cell's atoms again at its volume, to 0.003 eV/Å, and found its force constants by perturbation theory, at 420 eV and Γ. They were interpolated to 4×4×4 wavevectors, with the long-ranged forces of the Born charges. A mode's diffusivity sums its couplings to the others by the heat flux, and we gave that sum's delta function a Gaussian's standard deviation of 0.36 to 0.37 meV, which is four spacings of the lower half of the modes. The modes have Bose–Einstein statistics, and the structure is frozen at every temperature. Anharmonicity, the long free paths of sound waves, any electrons' heat and a film's interfaces are left out.", "known_error": "It usually reads low, and it failed its check on changes. For about 35 chalcogenide glasses and films at room temperature, it gave a median of about 0.75 of the measured value, and 0.6 to 1.15 for eight in ten. Most bulk selenides read about 0.7, as did Ge₂Sb₂Te₅, the best-measured film, while one laboratory's films and two Te-rich glasses mostly read high. It followed the changes among bulk Ge–Ga–Se glasses, but among like tellurides it did worse than assuming none. Other temperatures are unchecked, and many such glasses soften or crystallise below 600 K.", "numerical_tests": "In tests on about ten chalcogenide cells, another k-point moved the value at 300 K by up to 4%, and the recommended 500 eV by about 1% at most. Leaving out the Born charges' forces lowered it by 2 to 6%. VASP's force constants, with our own sum, gave 7% more in one cell. Twice the atoms moved GeSe₂'s by −1 ± 3%.", "at_300_k_w_per_m_k": 0.159, "its_standard_error_over_the_cells": 0.002, "by_cell_at_300_k_w_per_m_k": {"1": 0.167, "2": 0.16, "3": 0.155, "4": 0.153, "5": 0.165, "6": 0.155}, "thermal_diffusivity_at_300_k_mm2_per_s": 0.124, "by_temperature_w_per_m_k": {"100 K": 0.144, "150 K": 0.153, "200 K": 0.156, "250 K": 0.158, "300 K": 0.159, "400 K": 0.16, "500 K": 0.161, "600 K": 0.161}}, "minimum_thermal_conductivity": {"method": "Cahill and Pohl's formula, for comparison, with the speeds of sound from Voigt's averages of VASP's r²SCAN+rVV10 elastic constants. For those a learned potential proposed how the ions follow a strain.", "known_error": "It reads high. For about 35 chalcogenides, the value at 300 K was a median 1.3 times the measured one, and 1.1 to 2.1 for eight in ten. Such cells' Young's moduli average about 14% under the measured ones, so the speeds are probably a little low.", "longitudinal_and_transverse_speeds_km_per_s": [2.54, 1.41], "at_300_k_w_per_m_k": 0.3, "at_high_temperature_w_per_m_k": 0.3}, "thermodynamics": {"method": "Our harmonic sums over the same r²SCAN+rVV10 modes of our DFT code, at constant volume.", "known_error": "They weren't checked against measurements. They leave out anharmonicity, expansion, the glass transition and the configurational entropy.", "heat_capacity_j_per_g_k": {"100 K": 0.192, "150 K": 0.223, "200 K": 0.237, "250 K": 0.244, "300 K": 0.248, "400 K": 0.252, "500 K": 0.254, "600 K": 0.256}, "vibrational_entropy_at_300_k_j_per_k_and_mole_of_atoms": 43.0, "zero_point_energy_mev_per_atom": 23.6}, "vibrations": {"method": "Our sums over the same harmonic r²SCAN+rVV10 modes and Allen–Feldman diffusivities of our DFT code, with the cells pooled. A participation ratio is 1 where all atoms share a mode's energy equally.", "known_error": "They weren't checked against measurements. In four cells of various glasses, VASP's wavenumbers agreed within about 5 cm⁻¹ (root mean square). So small a cell describes the lowest band poorly, and overstates a localised mode's participation ratio.", "columns": ["per cent of the modes", "their mean diffusivity in mm²/s", "per cent of the conductivity at 300 K", "their mean participation ratio at Γ", "per cent of the infrared intensity at Γ, by the Born charges of every cell"], "by_wavenumber_per_cm": {"0 to 20": [1.7, 0.613, 8.8, 0.26, 0.2], "20 to 40": [8.5, 0.308, 22.0, 0.4, 2.1], "40 to 60": [12.1, 0.221, 22.5, 0.46, 3.7], "60 to 80": [13.3, 0.166, 18.4, 0.47, 5.1], "80 to 100": [10.2, 0.123, 10.5, 0.41, 5.9], "100 to 120": [6.8, 0.079, 4.4, 0.29, 6.2], "120 to 140": [5.4, 0.049, 2.2, 0.19, 7.3], "140 to 160": [7.4, 0.04, 2.4, 0.2, 7.6], "160 to 180": [7.8, 0.035, 2.2, 0.18, 7.4], "180 to 200": [6.3, 0.034, 1.7, 0.16, 9.5], "200 to 220": [5.9, 0.035, 1.6, 0.14, 12.1], "220 to 240": [5.4, 0.043, 1.8, 0.15, 13.6], "240 to 260": [4.3, 0.031, 1.0, 0.11, 9.4], "260 to 280": [3.4, 0.021, 0.5, 0.09, 7.2], "280 to 300": [1.4, 0.009, 0.1, 0.04, 2.6]}}, "dielectric_response": {"method": "Perturbation theory in r²SCAN+rVV10 by our DFT code, on one shifted k-point, with the ions' part from the harmonic modes at Γ. One soft mode can dominate that part in a cell, so these are medians over every cell.", "known_error": "These weren't checked against measurements, and defect levels in a quenched cell's gap can inflate them. In 99 chalcogenide cells the electronic constant was a median 6% above that of a method in VASP, and the static one 9%. In cells 1, 2, 3, 5 and 6, the program warned that the k-points may be too few for this response.", "electronic_dielectric_constant": 10.3, "static_dielectric_constant": 19.7, "mean_born_charges_e": {"Ga": 2.55, "Sb": 2.48, "Se": -2.08, "Te": -1.49}}, "run_times": ["r²SCAN+rVV10 relaxation, perturbation theory with a field and Allen–Feldman sums in our DFT code, 6 runs (100 atoms): 3,491 to 3,983 s each on 16 vCPUs (AMD EPYC)."]}